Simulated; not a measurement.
{"title": "Selective deposition: HfCl₄ [hafnium tetrachloride] on a layer of the inhibitor AcOH [acetic acid] on bare cubic TaN(100), distorted", "layer": {"each_molecule_binds_by": "AcOH → C₂H₃O₂* + ½ H₂", "molecules_in_the_full_cell": 8, "molecules_per_nm2": 5.2, "note": "The layer is taken as given here, whether or not it would form and last at a process's temperature."}, "notation": "A star marks what is bound to the surface, and an inhibitor's group is written as its formula in square brackets.", "series": [{"series": "Selective deposition: HfCl₄ [hafnium tetrachloride] on a layer of AcOH [acetic acid] on each surface", "what_changes": "the surface"}, {"series": "Selective deposition: each precursor on a layer of AcOH [acetic acid] on bare cubic TaN(100), distorted", "what_changes": "the precursor"}, {"series": "Selective deposition: HfCl₄ [hafnium tetrachloride] on a layer of each inhibitor on bare cubic TaN(100), distorted", "what_changes": "the inhibitor"}], "method": {"slab": "The slab was cut from the bulk crystal, with 3 atomic layers. The lowest is held at the bulk's places. The best arrangements from annealing with the learned potential PET-MAD-S were at most 0.01 eV lower in DFT. Learned potentials proposed the layer's packing. For this record DFT relaxed all but the 32 held atoms of the slab's 152 (Ta₄₈C₁₆H₂₄N₄₈O₁₆), in a periodic cell of 12.41 by 12.41 Å at 90° (1.54 nm²) that is 27.5 Å high. Those atoms and that height are the full layer's.", "dft": "Plane-wave PAW DFT, with a cutoff of 540 eV (around which the plane waves fade out), a 3×3 mesh of k-points centred on Γ, Gaussian smearing of 0.2 eV and a dipole correction. Each gas is one molecule in a box, at the same cutoff. Structures were converged on r²SCAN+rVV10's own forces, to 0.05 eV/Å, or at worst 0.1, unless a doubt says otherwise, by our optimiser, in which a learned potential only chooses the next point. Each energy is then a single point with a search for lower electronic states, magnetic ones included. The values in optB88-vdW and rev-vdW-DF2 are such single points on r²SCAN+rVV10's structures, and not those methods' own minima or saddles.", "search": "The structures were proposed by the potential PET-MAD (PET-MAD-S 1.6, learned from r²SCAN without spin), with D3(BJ) added. It would flatten this face, so its forces on the face's atoms were shifted to vanish at the clean slab's structure in DFT. For binding, the whole precursor was dropped on the layer from up to 32 starts, and the lowest were briefly annealed with the layer. A reaction's own start counts as bound too, unless the potential's way in to it has a hump that would hinder it. A lower start behind such a hump is noted, or listed as a reaction if it binds by over 1.8 eV. Each search's energies count from the lowest, in DFT, of a few forms of the layer alone, among them any lower one that it had itself made. These reactions were searched, unless a note says otherwise: the sort that is fastest on the clean face and up to two others, at the roomiest places that the layer leaves, and the likeliest of a few sorts of attack on the inhibitor. For each, the precursor was lowered into the layer from up to 32 starts, held with its bonds half made, and annealed. The lowest structures were climbed to saddles, or scanned along those bonds. Where the top was low, the precursor was also drawn back out by stages, to look for a higher point on its way in. DFT then converged the best path's top and its products, but didn't follow the path between them. A saddle has a negative curvature in DFT along the reacting bonds, and may have soft unstable motions besides. Where none was reached, the top is a structure that springs held, without the springs' energy, which can lie above or below the true saddle. Where the way in has a top too, the values are for the one whose free energy at 500 K is estimated to be higher, and each rate takes whichever is higher by its own method and temperature. A second learned potential also annealed some of the best structures, and its structure is used where DFT found that clearly lower. A lower pose or path, or another reaction altogether, may exist.", "states": "All of these are r²SCAN+rVV10's, unless a key names another method. An atom's number is its place in the cell, and a bonded neighbour is any atom within about 1.3 times the sum of the covalent radii, which at a saddle can be a mere contact. Energies count from the surface before the step, with any arriving gas far away. Atoms' moments are Hirshfeld's. The dipole is the whole cell's, and is positive where its positive end is on top. The room above a site is the mean distance to the inhibitors' nearest heavy atom from points 1.5, 3 and 4.5 Å above it, each counted up to 6 Å. Positions are those of the precursor and the atoms that hold it, with the vacuum along +z.", "rates": "Rates are by transition-state theory, from each named method's energies on r²SCAN+rVV10's structures, with a value for each temperature. The spread is the range of the methods' logarithms. rev-vdW-DF2 and optB88-vdW are close kin, so their agreement shows little. Gases are ideal, with their translation, rigid rotation, symmetry number and spin. Vibrations from the clean face are r²SCAN+rVV10's harmonic ones for the same sort of state without the inhibitor, so they leave out any entropy that crowding takes. Estimated vibrations come from a rule of ours, which turns a gas's rigid motions into soft vibrations and is fitted to calculated ones, so their prefactors are only typical ones. On 919 calculated states, most of them outside that fit, it misses the free energy's thermal part by 12% on average (about 13-fold in a rate at 280 °C), and by far more with bulky ligands, so it's shifted to match a like calculated state where there is one. Every site is taken to cover 0.2 nm², to match the calculated one, to ignore its neighbours and to trap each molecule that strikes it while it's empty. Desorption follows from that by detailed balance. “At once” marks a constant over kT/h, about 10¹³ s⁻¹, where this theory fails and no spread is given. A reaction's rate is how fast an unreacted site is converted for good, if that were its only reaction. A product can fall back until its by-product leaves, or until a further step uses it up, which is assumed to take a second. Only the time that a site spends unreacted is counted, so a rate can exceed that step's. The rate includes the wait for a molecule, so it can't exceed the collisions, and methods that all reach that limit may still differ on the barrier. Tunnelling, other conformers and a weakly bound molecule's free gliding are left out, so the spread isn't the whole error. These are single steps on an ideal face, and not rates of growth."}, "known_errors": ["This method's transition states missed our check against measurements: r²SCAN+rVV10 put 18 of 19, mostly of small molecules on silicon and metals, lower against the gas than experiments do, and was off by 0.38 eV on average (76% of their mean size, or 3.7 decades in a rate at 250 °C), and rev-vdW-DF2 by 0.30 eV (59%). A second check judged r²SCAN+rVV10's mean errors by pass marks that we fixed beforehand. Its measurements are mostly of small molecules, and its desorptions mostly of weakly bound ones, near 200 K. The 55 free-energy barriers to desorption from metals were 22% off, mostly too high, which passes, but is no better than guessing one value for all (rev-vdW-DF2 was 30% off, mostly too low, and misses). Without Au and Ag r²SCAN+rVV10's error is 32%, which would miss. The 31 on bare oxides and graphite were 18% off, which passes (rev-vdW-DF2 was 29% off, and misses). The 20 prefactors of desorption were 1.5 decades off, mostly too high, which only just passes, but is no better than guessing one value for all. The 16 free-energy barriers to a first reaction on metals were 26% off, mostly too low, which misses (rev-vdW-DF2 was 26% off, mostly too low, and misses). The 14 free-energy barriers to a layer's decomposition on metals were 51% off, mostly too high, which misses, and is no better than guessing one value for all (rev-vdW-DF2 was 50% off, and misses). The worst was four times too high, in a perfect layer that left its fragments no free site, and 3 more layers gave no value. The 10 chances that a precursor reacts at a collision were 4.2 decades off, too high in 8, which misses, and is no better than guessing one value for all (rev-vdW-DF2 was 4.0 decades off, too high in 8, and misses). About half of those references are our estimates from the dose that saturates a face, whereas the calculation is for its best site. The 12 chances that H₂ or CH₄ reacts at a collision with a metal were 1.6 decades off, too high in 12, which passes (rev-vdW-DF2 was 1.0 decades off, too high in 10, and passes). The 43 full layers' densities were 27% off, which misses. On metals the outcome was right for 42 of 43 molecules that react on heating, and 18 of 27 that leave whole, which misses. Another 5 of its slowest cases hadn't ended. No rate was checked for a precursor of Mo, Ru or Hf, on a native oxide, or for any precursor on a layer.", "The layer is one packing in a small periodic cell, on an ideal slab, and a missing molecule repeats in every cell. A real layer has a range of gaps, and boundaries and dirt, and can spread aside to make room. A co-reactant can also change it, as by hydrolysing a silane's remaining ligands. So these numbers don't say whether a real film grows. No barrier in a layer has been checked against a measurement.", "Forty cases on layers were searched again, from another seed and with twice the effort. In r²SCAN+rVV10, 76 bound states moved by 0.06 eV on average (5% of the binding), and three were lower by 0.2 to 0.9 eV. 126 reactions' tops moved by 0.15 eV (13% of their mean distance from the gas's level): 12 were lower by 0.2 to 1.3 eV, and 14 higher by 0.2 to 1.0. So the fastest rate at 250 °C moved over a hundredfold on 17 of 75 faces. Both searches share their potentials and their rules for sites, and can miss the same path.", "Outside the rates, energies are electronic ones, extrapolated to no smearing, with no zero-point, thermal or entropy terms and no spin–orbit coupling. They hold for this slab and coverage, and the slab's size wasn't varied for this case.", "These are calculated steps on ideal slabs, and no forecast of whether or where a film grows, even where the methods agree. A rule that we built on such steps called 22 of 50 published cases of selective deposition rightly (44%), where always saying “no selectivity” gets 25.", "The TaN(100) slab isn't in its lowest form. The values here count from the slab as it was prepared, unless they say otherwise. We didn't test whether a state has taken a lower form.", "Our TaN(100) has only three planes, which may be too few. "], "doubts": ["Real cubic TaN has vacancies. This perfect, thin slab distorts, which lifts one top N in four and lowers the energy by about 0.17 eV for each top Ta. That pattern is this cell's, not a measured one, and an adsorbate can change it."], "on_the_full_layer": {"the_layer_alone": {"room_above_the_roomiest_site_Å": 2.0, "work_function_eV": 2.17, "dipole_e_Å": 0.97}, "binding": {"doubts": ["Some of these results are doubtful; see the notes after them."], "value": {"quantity": "adsorption energy of the whole precursor, which is negative where it binds", "eV": {"r²SCAN+rVV10": -0.36, "optB88-vdW": -0.44, "rev-vdW-DF2": -0.3}, "agreement": "The slab's 3 methods with dispersion agree on the sign, and span 0.14 eV, or 39% of r²SCAN+rVV10's value."}, "held_by": "no bond or hydrogen bond, going by distances", "shortest_distances_Å": {"its Hf to an inhibitor's H": 3.22}, "height_of_its_Hf_above_the_undisturbed_layer's_highest_heavy_atom_Å": 3.5, "bader_charge_of_the_bound_molecule_e": -0.16, "notes": ["optB88-vdW's values are less sure, since the program warned of the bound precursor (density in vacuum).", "rev-vdW-DF2's values are less sure, since the program warned of the bound precursor (density in vacuum)."], "notes_on_the_results": {"doubts": ["The program warned of the electronic state or energy of the bound precursor (density in vacuum)."]}}, "reactions": [{"sort": "scission of its Hf–Cl bond", "equation": "HfCl₄ → HfCl₃* + Cl*", "outcome": "DFT converged a saddle, which in the learned potential leads from the whole precursor to the products. On the way in between the inhibitors, the potential found no hump that lay above both its own top of the reaction and a level 1.1 eV under the gas.", "values": [{"quantity": "energy of the saddle, from the layer and the gas apart", "eV": {"r²SCAN+rVV10": 1.23, "optB88-vdW": 1.32, "rev-vdW-DF2": 1.74}, "agreement": "The slab's 3 methods with dispersion agree on the sign, and span 0.51 eV, or 41% of r²SCAN+rVV10's value."}, {"quantity": "barrier, from the bound precursor to the saddle", "eV": {"r²SCAN+rVV10": 1.59, "optB88-vdW": 1.76, "rev-vdW-DF2": 2.04}, "agreement": "The slab's 3 methods with dispersion span 0.45 eV, or 28% of r²SCAN+rVV10's value."}, {"quantity": "that top less the same reaction's on the clean face, each from its own reactants apart, in its own cell and at its own best site, which needn't be the same one", "eV": {"r²SCAN+rVV10": 4.21, "optB88-vdW": 3.82, "rev-vdW-DF2": 4.14}, "agreement": "The slab's 3 methods with dispersion agree on the sign, and span 0.39 eV, or 9% of r²SCAN+rVV10's value."}, {"quantity": "reaction energy with all the products on the surface, from the layer and the gas apart", "eV": {"r²SCAN+rVV10": 1.09, "optB88-vdW": 1.22, "rev-vdW-DF2": 1.65}, "agreement": "The slab's 3 methods with dispersion agree on the sign, and span 0.56 eV, or 51% of r²SCAN+rVV10's value."}], "states": [{"state": "the reaction's top", "energy_eV": 1.23, "lengths_Å": {"Hf153–Cl154": 3.25, "Hf153–Ta68": 3.61, "Cl154–Ta72": 2.45}, "height_of_its_Hf_above_the_undisturbed_layer's_highest_heavy_atom_Å": -0.8, "other_changes_among_the_surface's_own_bonds": "Ta40–N83 parted", "bonded_neighbours_Å": {"Ta68": "N84 2.18, N95 2.22, N52 2.25, N83 2.25, N96 2.32, O142 2.22", "Ta72": "N87 2.20, N83 2.27, N84 2.28, N88 2.35, O99 2.25, Cl154 2.45, Ta40 3.18", "Hf153": "N83 2.17, Cl156 2.37, Cl157 2.40, Cl155 2.40, O142 2.45, O148 2.51", "Cl154": "Ta72 2.45"}, "bader_charges_e": {"Ta68": 1.92, "Ta72": 2.07, "Hf153": 2.51, "Cl154": -0.61}, "work_function_eV": 3.48, "dipole_e_Å": -0.13}, {"state": "the products on the surface", "energy_eV": 1.09, "lengths_Å": {"Hf153–Cl154": 3.96, "Hf153–Ta68": 3.57, "Cl154–Ta72": 2.56}, "height_of_its_Hf_above_the_undisturbed_layer's_highest_heavy_atom_Å": -0.9, "other_changes_among_the_surface's_own_bonds": "Ta40–N83 parted", "bonded_neighbours_Å": {"Ta68": "N84 2.18, N95 2.19, N83 2.21, N52 2.22, N96 2.32, O142 2.22", "Hf153": "N83 2.15, O148 2.32, O142 2.43, Cl156 2.38, Cl155 2.38, Cl157 2.40", "Cl154": "Ta72 2.56, Ta69 2.62"}, "bader_charges_e": {"Ta68": 1.97, "Ta72": 2.04, "Hf153": 2.51, "Cl154": -0.58}, "work_function_eV": 3.32, "dipole_e_Å": 0.0}]}, {"sort": "an attack at the O that anchors the inhibitor, with a ligand going to the face's Ta", "equation": "[C₂H₃O₂]* + HfCl₄ → Cl* + [C₂H₃O₂]HfCl₃*"}], "rates": {"celsius": [150, 250, 350], "gas_pressure_Pa": 10, "log10_collisions_with_a_site_per_second": [4.2, 4.1, 4.1], "the_whole_molecule": {"vibrations": "estimated", "entropy_of_adsorption_J_per_mol_K_at_250_C_and_1_bar": -164, "desorption": {"log10_rate_constant_per_second": {"r²SCAN+rVV10": ["at once", "at once", "at once"], "rev-vdW-DF2": ["at once", "at once", "at once"], "optB88-vdW": [12.5, "at once", "at once"]}}, "log10_share_of_sites_taken_if_it_did_not_react": {"r²SCAN+rVV10": [-9.4, -10.0, -10.4], "rev-vdW-DF2": [-10.0, -10.5, -10.9], "optB88-vdW": [-8.3, -9.2, -9.7], "spread": [1.7, 1.3, 1.2]}}, "reactions": [{"equation": "HfCl₄ → HfCl₃* + Cl*", "note": "By r²SCAN+rVV10 at 150 °C its product mostly falls back, so its rate rests on the assumed further step, and would be higher if that is quicker.", "vibrations": "from the clean face and estimated", "over_its_transition_state_from_the_bound_molecule": {"log10_prefactor_per_second_at_250_C": 10.8, "log10_rate_constant_per_second": {"r²SCAN+rVV10": [-8.2, -4.6, -2.1], "rev-vdW-DF2": [-13.5, -8.9, -5.7], "optB88-vdW": [-10.2, -6.2, -3.5], "spread": [5.3, 4.3, 3.6]}}, "log10_rate_per_site_per_second_if_it_were_the_only_reaction": {"r²SCAN+rVV10": [-28.2, -25.5, -23.6], "rev-vdW-DF2": [-34.9, -30.9, -28.2], "optB88-vdW": [-29.7, -26.8, -24.7], "spread": [6.7, 5.4, 4.6]}}, {"equation": "[C₂H₃O₂]* + HfCl₄ → Cl* + [C₂H₃O₂]HfCl₃*, where the inhibitor's group is in square brackets", "note": "By r²SCAN+rVV10 at 350 °C its product mostly falls back, so its rate rests on the assumed further step, and would be higher if that is quicker.", "vibrations": "estimated", "over_its_transition_state_from_the_bound_molecule": {"log10_prefactor_per_second_at_250_C": 10.8, "arrhenius_activation_energy_eV_at_250_C": {"r²SCAN+rVV10": 0.82, "rev-vdW-DF2": 0.98, "optB88-vdW": 0.86}, "log10_rate_constant_per_second": {"r²SCAN+rVV10": [1.0, 2.9, 4.2], "rev-vdW-DF2": [-0.9, 1.3, 2.8], "optB88-vdW": [0.5, 2.4, 3.8], "spread": [1.9, 1.6, 1.4]}}, "log10_reverse_rate_constant_per_second": {"r²SCAN+rVV10": [-5.2, -1.9, 0.4], "rev-vdW-DF2": [-3.5, -0.5, 1.6], "optB88-vdW": [-3.7, -0.6, 1.4], "spread": [1.7, 1.4, 1.2]}, "log10_rate_of_first_reaching_its_product_per_site_per_second": {"r²SCAN+rVV10": [-8.3, -7.1, -6.2], "rev-vdW-DF2": [-10.9, -9.2, -8.0], "optB88-vdW": [-7.9, -6.7, -5.9], "spread": [3.0, 2.5, 2.1]}, "log10_rate_per_site_per_second_if_it_were_the_only_reaction": {"r²SCAN+rVV10": [-8.3, -7.1, -6.8], "rev-vdW-DF2": [-10.9, -9.3, -9.6], "optB88-vdW": [-7.9, -6.8, -7.4], "spread": [3.0, 2.5, 2.8]}}]}}, "on_the_layer_with_one_molecule_missing": {"the_layer_alone": {"room_above_the_roomiest_site_Å": 3.3, "moments_muB": {"cell": 0.0}, "work_function_eV": 2.25, "dipole_e_Å": 1.0}, "reactions": [{"sort": "scission of its Hf–Cl bond", "equation": "HfCl₄ → HfCl₃* + Cl*", "outcome": "Its products didn't keep their bonds as DFT relaxed them."}, {"sort": "an attack at the O that anchors the inhibitor, with a ligand going to the face's Ta", "equation": "[C₂H₃O₂]* + HfCl₄ → Cl* + [C₂H₃O₂]HfCl₃*"}], "rates": {"celsius": [150, 250, 350], "gas_pressure_Pa": 10, "log10_collisions_with_a_site_per_second": [4.2, 4.1, 4.1], "the_whole_molecule": {"vibrations": "estimated", "entropy_of_adsorption_J_per_mol_K_at_250_C_and_1_bar": -209, "log10_share_of_sites_taken_if_it_did_not_react": {"r²SCAN+rVV10": [0.0, 0.0, 0.0], "rev-vdW-DF2": [0.0, 0.0, 0.0], "optB88-vdW": [0.0, 0.0, 0.0], "spread": [0.0, 0.0, 0.0]}}}, "notes_on_the_results": {"doubts": ["No reaction with lasting products was found, which doesn't show that there is none."]}}, "run_times": ["annealing of the layer with the learned potential PET-MAD and D3(BJ), 2 runs (145 to 152 atoms): 446 to 488 s each on 16 vCPUs (AMD EPYC).", "search for the precursor's poses on the layer with the learned potential PET-MAD and D3(BJ), 2 runs (150 to 157 atoms): 565 to 782 s each on 16 vCPUs (AMD EPYC).", "search for the precursor's reaction in the layer with the learned potential PET-MAD and D3(BJ), 4 runs (150 to 157 atoms): 1,368 to 3,942 s each on 16 vCPUs (AMD EPYC, Intel Xeon).", "r²SCAN+rVV10 relaxation of a molecule in the DFT code, with the learned potential PET-MAD choosing the steps (5 atoms): 19 s on 8 vCPUs (AMD EPYC).", "r²SCAN+rVV10 single point of a molecule in the DFT code, with a search for lower electronic states (5 atoms): 35 s on 8 vCPUs (AMD EPYC).", "r²SCAN+rVV10 relaxation, with the learned potential PET-MAD choosing the steps, 6 runs (157 atoms): 592 to 1,325 s each on 32 vCPUs (AMD EPYC, Intel Xeon).", "anneals by molecular dynamics, and relaxations with a learned potential, and not DFT, 8 runs (150 to 157 atoms): 55 to 137 s each on one shared H100.", "r²SCAN+rVV10 single point, with a search for lower electronic states, 10 runs (145 to 157 atoms): 1,089 to 5,527 s each on 32 vCPUs (AMD EPYC, Intel Xeon).", "r²SCAN+rVV10 relaxation, with the learned potential PET-MAD choosing the steps, 7 runs (145 to 152 atoms): 146 to 3,039 s each on 16 vCPUs (AMD EPYC, Intel Xeon).", "r²SCAN+rVV10 search for a saddle in the DFT code, with the learned potential PET-MAD choosing the steps, 3 runs (157 atoms): 629 to 1,194 s each on 32 vCPUs (AMD EPYC).", "rev-vdW-DF2 single point, with a search for lower electronic states, 10 runs (145 to 157 atoms): 449 to 1,496 s each on 32 vCPUs (AMD EPYC, Intel Xeon).", "optB88-vdW single point, with a search for lower electronic states, 10 runs (145 to 157 atoms): 432 to 4,917 s each on 32 vCPUs (AMD EPYC, Intel Xeon).", "rev-vdW-DF2 single point of a molecule in the DFT code, with a search for lower electronic states (5 atoms): 25 s on 8 vCPUs (AMD EPYC).", "optB88-vdW single point of a molecule in the DFT code, with a search for lower electronic states (5 atoms): 25 s on 8 vCPUs (AMD EPYC).", "r²SCAN+rVV10 held relaxation, with the learned potential PET-MAD choosing the steps, 2 runs (150 atoms): 1,098 to 1,352 s each on 16 vCPUs (AMD EPYC)."]}